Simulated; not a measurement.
{"property": "capture of carriers at a defect's level", "host": "monoclinic HfO₂", "formula": "HfO2", "space_group": "P2_1/c", "defect": "Al on a site of Hf next to Sc on a site of Hf", "symbol": "Al_Hf–Sc_Hf", "level": "(0/-1)", "series": ["Capture at the levels of Al_Hf–Sc_Hf in monoclinic HfO₂", "Capture at the (0/-1) level of Al_Hf in monoclinic HfO₂, alone and with a neighbouring defect", "Capture at the (0/-1) level of Sc_Hf in monoclinic HfO₂, alone and with a neighbouring defect"], "method": "Every value is calculated by DFT, and not measured, in our plane-wave PAW DFT code. Each is under its method's name: the screened hybrid HSE06; DD-r²SCAN, which is r²SCAN with a share of 1/ε∞ = 0.22 of unscreened exact exchange; the middle-range hybrid HISS; or plain r²SCAN, whose gap is too narrow. The cell has 144 sites, on r²SCAN's lattice, with one mean-value k-point and smooth cutoffs centred on 510 eV (HSE06 and HISS) and 540 eV (DD-r²SCAN and r²SCAN). Each charge's start came from a search of many sites, shapes and spins in r²SCAN and HSE06, on an earlier build. HSE06 relaxed those starts. To find two states that a downhill path joins, one charge's structure is then given the other charge and relaxed. Each method relaxed both states at those spins, and followed each along the line through the minima, with closed shells kept unpolarised. Lower electronic states were searched for at both minima's structures, and not at the other points. The points take a looser SCF tolerance than the default, which moved a test's energy by under 0.2 meV. Where the carrier leaves its orbital on the defect, the difference of the two curves is extended as a straight line. Levels have Kumagai and Oba's correction (Phys. Rev. B 89, 195205), and count from that method's own band edges. The ions beyond the cell are added, as a second vibration that a point charge displaces, to the relaxation energies, Huang–Rhys factors, light, barriers and cross-sections. Cross-sections follow Alkauskas, Yan and Van de Walle (Phys. Rev. B 90, 075202), on each method's anharmonic curves. All take HSE06's electron–phonon coupling with the bands within 26 meV of the edge, uncorrected for the cell's charge, and a point charge's Sommerfeld factor at HSE06's harmonic mean mass. That analysis is by our own code. There is no spin–orbit coupling, dispersion term, vibrational entropy or narrowing of the gap by vibrations.", "lab_check": {"result": "This kind missed most of the marks that were set before it was compared with measurements. Only its levels passed. The figures are HSE06's, mostly for Si, Ge and GaN, and no gate oxide or silicon nitride was checked.", "levels": "Passed in HSE06 and DD-r²SCAN, and missed in the other two. 55 of 57 were found, and missed by 0.13 eV on average (10% of the gap), and by up to 0.67. DD-r²SCAN's missed by 0.13, HISS's by 0.18 and r²SCAN's by 0.28. Differences within a host missed by 0.14 eV, which is 90% of their mean size, though those over 0.2 eV had the right sign in 93% of pairs. The only three in oxides (Ga₂O₃ and ZnO) were all about 0.4 eV too shallow (34 to 71% of their depth). HSE06's gaps of GaN and AlN are 8% too narrow, and the other hybrids' 5 to 16% too wide. Oxides' gaps may be further off.", "relaxation_energies": "Missed. 20 were too large by 0.17 eV on average (53% of the measured mean), as an offset and not a factor, and the other hybrids' were larger still. In GaN about 0.07 eV of that comes from how the measured ones are defined. Changes within a host were good to 28%, and those over 0.1 eV had the right sign in 96% of pairs. Ten phonon energies were 37% too low, largely as they leave out the ions beyond the cell.", "light": "Missed. All 16 energies were too low, by 0.45 eV on average (17%; DD-r²SCAN's missed by 12% and HISS's by 11%) and by up to 1.3 in ZnO, though changes over 0.2 eV within a host all had the right sign. Ten widths in GaN were within 11% on average, but their order was unreliable.", "cross_sections": "Missed badly. 30 of 44 got a value. The 16 that release under three times their relaxation energy were off by a median factor of 10, and by up to 10⁵. The other 14 were off by a median factor of about 6,000, and by up to 10¹⁰ or more, nearly all too low, as were all 7 at attractive centres.", "barriers": "Missed. The cross-sections' own had a value for only 11, which missed by 0.02 eV on average, or as much as their size. Of the 16 classical barriers on the curves, 8 were under 0.1 eV, and the rest were 0.12 to 2.3 eV. So a high barrier or a small cross-section here doesn't show that the real capture is slow."}, "known_error": "A random sample, of 69 levels of 25 defects, was repeated in HSE06 in a cell about twice as large, at one k-point. In gaps over 2 eV the levels moved by 0.3% of the gap on average, the relaxation energies by 1.5% of their mean and the barriers by 5% of theirs. In narrower gaps those were 1.3%, 7% and 27%, the last mostly in a few cases. Cross-sections typically moved under twofold, but at worst by over 10⁵ (in Ge). By the later, fuller set of those repeats, about one in nine distances between the minima, and one in seven Huang–Rhys factors, moved by 10% or more. Searching 26 crossings in all coordinates changed their barriers by about 20% of their mean, and lowered 5 by over 0.1 eV. In a small cell, VASP's HSE06 repeated 172 sums of the two relaxation energies to 0.3% of their mean in the wider gaps, and to 0.5% in the narrower. In one more it ended in another electronic state, and was 55% higher. A barrier that rests on an extended curve is rough. Searching 61 defects again, with three times the random moves, found a lower state at 7 of their 183 stable charges (4%).", "definitions": "Q is the mass-weighted distance along the straight line from the higher charge's minimum (x = 0) to the lower's (x = 1). A charge's relaxation energy is its energy at the other's structure above its own minimum. Its phonon energy is from the cell's curvature along Q about that minimum, and its Huang–Rhys factor counts the phonons in its relaxation. A barrier on the curves is the least classical energy at which the two states meet, with the carrier at its band's edge. Tunnelling or a crossing off the line can make a real activation energy far lower, and a repulsive centre's field adds to it. Marcus's is (released − λ)²/4λ, for the mean relaxation energy λ, where the two are within twofold. A capture is inverted if it releases more than the final charge's relaxation energy. Light's energies are vertical ones, between the level and that band's edge. They're given where they lie in the gap and both charges keep the carrier on the defect, and don't show that it glows. A width is at half height, for a Gaussian. It takes one vibration along the line for all those in the cell, and so is narrower than they would give wherever soft and stiff ones both take part. A cross-section is for direct capture by many phonons alone, into one final structure, and is the coefficient over √(3kT/m), with the density-of-states mass. It leaves out capture through excited or hydrogen-like states, other vibrations, Auger capture and light, so a real one can be far larger. The carrier is taken to be in its band, though many oxides trap holes by themselves. A host's atom between the sites, with an empty site beside it, has sometimes just swung aside by about 1 Å, with its bonds whole. A small v is a vacancy.", "notes_with_values_in_HSE06_unless_they_name_another_method": ["In this host HSE06 traps a hole with no defect, about 0.11 eV from its band's edge. So a defect binds one only by as much as its level is deeper than that.", "Some of these results are doubtful; see the notes after them."], "band_gap_eV": {"HSE06": 5.72, "DD-r²SCAN": 6.58, "HISS": 6.58, "r²SCAN": 4.59}, "level_above_valence_band_eV": {"HSE06": 1.92, "DD-r²SCAN": 2.18, "HISS": 2.51, "r²SCAN": 0.88}, "distance_between_the_minima_u½Å": {"HSE06": 3.94, "DD-r²SCAN": 4.07, "HISS": 4.15, "r²SCAN": 4.15}, "longest_move_of_an_atom_Å": {"HSE06": 0.55, "DD-r²SCAN": 0.57, "HISS": 0.6, "r²SCAN": 0.58}, "part_of_each_relaxation_energy_from_ions_beyond_the_cell_eV": 0.28, "states": [{"charge": 0, "net_spin_μB": 0, "structure_in_HSE06": "One O lies between the sites, with 1 O at 1.45 Å, 1 Al at 1.89 Å and 2 Hf at 2.19 to 2.84 Å. One Al lies 0.47 Å from a 7-fold site of Hf, with 5 O at 1.79 to 2.00 Å. One Sc lies on a 7-fold site of Hf, with 6 O at 2.04 to 2.24 Å. A 3-fold site of O is empty, 1.15 Å from the O, 2.42 Å from the Al and 2.25 Å from the Sc.", "relaxation_energy_eV": {"HSE06": 2.61, "DD-r²SCAN": 2.76, "HISS": 3.37, "r²SCAN": 1.54}, "phonon_energy_meV": {"HSE06": 65, "DD-r²SCAN": 64, "HISS": 69, "r²SCAN": 57}, "Huang_Rhys_factor": {"HSE06": 39.0, "DD-r²SCAN": 42.0, "HISS": 48.0, "r²SCAN": 25.0}}, {"charge": -1, "net_spin_μB": 1, "structure_in_HSE06": "One Al lies 0.35 Å from a 7-fold site of Hf, with 6 O at 1.84 to 2.17 Å. One Sc lies on a 7-fold site of Hf, with 7 O at 2.03 to 2.77 Å. Those two atoms are 4.17 Å apart.", "relaxation_energy_eV": {"HSE06": 4.06, "DD-r²SCAN": 4.25, "HISS": 4.46, "r²SCAN": 3.76}, "phonon_energy_meV": {"HSE06": 34, "DD-r²SCAN": 32, "HISS": 31, "r²SCAN": 29}, "Huang_Rhys_factor": {"HSE06": 110.0, "DD-r²SCAN": 130.0, "HISS": 140.0, "r²SCAN": 120.0}}], "electron_capture": {"reaction": "Al_Hf–Sc_Hf(0) + e⁻ → Al_Hf–Sc_Hf(-1)", "centre": "neutral", "energy_released_eV": {"HSE06": 3.8, "DD-r²SCAN": 4.4, "HISS": 4.06, "r²SCAN": 3.7}, "barrier_rests_on_an_extended_curve_in": "HSE06, DD-r²SCAN and HISS", "barrier_on_the_curves_eV": {"HSE06": 0.01, "DD-r²SCAN": 0.0, "HISS": 0.02, "r²SCAN": 0.0}, "Marcus's_barrier_eV": {"HSE06": 0.02, "DD-r²SCAN": 0.06, "HISS": 0.0}, "emitted_light_eV": {"DD-r²SCAN": 0.15}, "no_cross_section": "No usable electron–phonon coupling was obtained."}, "hole_capture": {"reaction": "Al_Hf–Sc_Hf(-1) + h⁺ → Al_Hf–Sc_Hf(0)", "centre": "attractive", "energy_released_eV": {"HSE06": 1.92, "DD-r²SCAN": 2.18, "HISS": 2.51, "r²SCAN": 0.88}, "barrier_on_the_curves_eV": {"DD-r²SCAN": 0.08}, "Marcus's_barrier_eV": {"HSE06": 0.15, "DD-r²SCAN": 0.12, "HISS": 0.13}, "absorbed_light_that_frees_the_carrier_eV": {"DD-r²SCAN": 6.43}, "doubts_on_the_cross_section": "The coupling along the line is very weak, as it is where symmetry forbids it, so other vibrations, or a band just past the edge, may carry the capture. The coupling was taken at a minimum beyond the stretch over which the curves follow one orbital, so it may be another orbital's. An attractive centre often captures much faster through its hydrogen-like states.", "direct_multiphonon_cross_section_at_300_K_cm²": {"HSE06": 9.2e-20, "DD-r²SCAN": 4.5e-19, "HISS": 1.1e-19, "r²SCAN": 6.5e-22}, "its_range_among_the_hybrids_in_decades": 0.7, "in_HSE06": {"coupling_eV_per_u½Å": 0.0001, "coupling_taken_at": "Al_Hf–Sc_Hf(0)", "Sommerfeld_factor_at_300_K": 15.0, "coefficient_at_300_K_cm³_per_s": 6.1e-13, "cross_section_cm²": {"150 K": 3.9e-20, "450 K": 1.5e-19}, "its_activation_energy_near_300_K_eV": 0.04}}, "agreement_between_methods": {"the_level_lies": {"in the gap's lower half": "HSE06, DD-r²SCAN, HISS and r²SCAN"}, "the_lower_barrier_on_the_curves_is": {"the electron's": "HSE06, DD-r²SCAN, HISS and r²SCAN"}, "the_electron's_capture_is": {"not inverted": "HSE06, HISS and r²SCAN", "inverted": "DD-r²SCAN"}, "the_hole's_capture_is": {"not inverted": "HSE06, DD-r²SCAN, HISS and r²SCAN"}, "range_of_λ_among_the_hybrids_as_percent_of_its_mean": 16}, "atoms_in_HSE06": {"orbital_that_takes_the_carrier": "By Löwdin's projections at x = 0.4 and one k-point, which can make like atoms differ, it has 47% on O1 (mostly p) and 40% on O2 (mostly p), and 1% on the half of the atoms that is furthest from the defect.", "bonds_and_near_distances_that_change_most_Å_from_0_to_-1": ["O1–O2 1.454 → 2.158", "O1–Sc1 3.394 → 2.767", "O1–Hf2 2.839 → 3.135", "O12–Al1 2.442 → 2.172", "Hf3–O2 2.246 → 2.109", "Hf2–O2 2.248 → 2.138"], "columns": "atom | place at x = 0, in Å from the defect's middle | move to x = 1, in Å | moments at x = 0 and 1, in μB | Bader charges likewise", "nearest_atoms": ["O1 | -0.98 -0.13 -0.47 | 0.52 0.12 0.14 | 0.00 0.59 | -0.80 -1.08", "Al1 | -1.06 -1.62 0.69 | 0.00 0.16 0.00 | 0.00 0.01 | 2.59 2.59", "Sc1 | 1.97 1.46 0.04 | -0.10 -0.04 -0.02 | 0.00 0.01 | 2.15 2.17", "O2 | -2.21 -0.07 -1.24 | -0.14 0.06 -0.13 | 0.00 0.33 | -0.78 -1.17", "O3 | 0.59 -2.31 0.70 | -0.02 -0.02 0.05 | 0.00 0.01 | -1.48 -1.46", "O4 | -2.14 -2.76 1.65 | 0.02 0.00 0.00 | 0.00 0.00 | -1.51 -1.49", "O5 | -0.40 -0.60 2.16 | 0.02 -0.02 0.13 | 0.00 0.01 | -1.46 -1.44", "O6 | -1.78 -2.61 -0.89 | 0.01 0.05 0.00 | 0.00 0.00 | -1.48 -1.47", "O7 | 0.61 2.80 0.75 | 0.00 0.03 0.00 | 0.00 0.00 | -1.36 -1.36", "O8 | 3.41 2.53 -0.98 | -0.03 -0.03 0.01 | 0.00 0.00 | -1.40 -1.40", "O9 | 2.44 -0.09 1.42 | -0.01 -0.01 0.00 | 0.00 0.00 | -1.41 -1.41", "O10 | 1.04 1.98 -1.79 | -0.02 0.01 -0.01 | 0.00 0.00 | -1.37 -1.37", "O11 | 2.98 2.45 1.66 | -0.02 -0.01 0.00 | 0.00 0.00 | -1.40 -1.41", "Hf1 | -0.64 1.03 -2.29 | -0.03 -0.10 0.08 | 0.00 0.00 | 2.76 2.76", "O12 | -2.80 -0.09 1.47 | 0.13 -0.09 -0.09 | 0.00 0.00 | -1.41 -1.46", "Hf2 | -3.32 1.38 0.08 | 0.04 -0.05 -0.05 | 0.00 0.00 | 2.77 2.78", "Hf3 | -2.88 -1.71 -2.61 | 0.01 0.06 0.03 | 0.00 0.01 | 2.76 2.76"]}, "curves_in_HSE06": {"columns": "x | Q in u½Å | the cell's energy in eV above its own minimum, of Al_Hf–Sc_Hf(0) | of Al_Hf–Sc_Hf(-1). Brackets mark a point that the curve leaves out, as one charge's electrons are changing their state there or before it, and a dash one that wasn't obtained.", "points": ["-0.45 | -1.77 | 2.661 | –", "-0.35 | -1.40 | 1.450 | –", "-0.25 | -0.99 | 0.634 | –", "-0.16 | -0.65 | 0.241 | (4.197)", "0.00 | 0.00 | 0.000 | (3.775)", "0.20 | 0.79 | 0.233 | 2.284", "0.40 | 1.58 | 0.749 | 1.120", "0.60 | 2.37 | 1.352 | 0.434", "0.80 | 3.16 | 1.903 | 0.096", "1.00 | 3.94 | 2.323 | 0.000", "1.24 | 4.87 | (2.603) | 0.101", "1.60 | 6.30 | (2.788) | 0.392", "2.14 | 8.45 | – | 1.536", "2.39 | 9.43 | – | 2.668"]}, "host_crystal": {"primitive_cell_Å": ["5.1136 0.0000 -0.0068", "0.0000 5.1816 0.0000", "-0.8647 0.0000 5.2237"], "supercell_matrix": [[-1, 2, -1], [1, 2, 1], [2, -1, -1]], "nearest_image_Å": 12.4, "means_over_directions_in_r²SCAN": {"optical_permittivity": 4.55, "static_permittivity": 17.6, "mean_longitudinal_optical_phonon_meV": 83}, "masses_of_one_band_and_valley_in_HSE06": {"electron": {"density_of_states": 1.6, "harmonic_mean": 1.3}, "hole": {"density_of_states": 3.1, "harmonic_mean": 2.7}}}, "notes_on_the_results": {"notes_with_values_in_HSE06_unless_they_name_another_method": ["At the other charge's structure Al_Hf–Sc_Hf(0) has a lower electronic state than the one whose values are given: by 0.56 eV in HSE06 (net spin 2 μB), 0.76 eV in DD-r²SCAN (net spin 2 μB), 0.96 eV in HISS (net spin 2 μB) and 0.45 eV in r²SCAN (net spin 2 μB).", "Al_Hf–Sc_Hf(-1) is never the lowest charge (a negative U), by at least 0.33 eV: 0 and -2 are equal at 1.59 eV from the valence band's edge.", "In HSE06, DD-r²SCAN and HISS the carrier changes its orbital on the defect between the minima. The curves keep to one orbital, so barriers beyond that change are less sure."]}, "run_times": ["HSE06 relaxation and search for lower electronic states in our DFT code, 3 runs (144 atoms): 30 to 44 s each on one H100.", "HSE06 in our DFT code: both charges' relaxations, the points of both curves, and the searches for lower electronic states (144 atoms): 307 s on one H100.", "HSE06 relaxation of the perfect supercell, and band edges in the primitive cell, in our DFT code (144 atoms): 19 s on one H200.", "HSE06 electron–phonon couplings with the band edges in our DFT code (144 atoms): 78 s on one H100.", "DD-r²SCAN in our DFT code: both charges' relaxations, the points of both curves, and the searches for lower electronic states (144 atoms): 418 s on one H100.", "DD-r²SCAN relaxation of the perfect supercell, and band edges in the primitive cell, in our DFT code (144 atoms): 17 s on one H200.", "HISS in our DFT code: both charges' relaxations, the points of both curves, and the searches for lower electronic states (144 atoms): 370 s on one H100.", "HISS relaxation of the perfect supercell, and band edges in the primitive cell, in our DFT code (144 atoms): 49 s on one H200.", "r²SCAN in our DFT code: both charges' relaxations, the points of both curves, and the searches for lower electronic states (144 atoms): 1,522 s on 32 vCPUs (AMD EPYC 9755).", "r²SCAN relaxation of the perfect supercell, and band edges in the primitive cell, in our DFT code (144 atoms): 20 s on 32 vCPUs (AMD EPYC)."]}